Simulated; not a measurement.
{"formula": "KNp3O9", "space_group": "P1", "property": "magnetic ground state among collinear orders", "method": {"name": "r²SCAN+U (U = 1 eV on Np)", "program": "dft", "known_error": "Our tests don't give its error for the magnetic order of a compound of Np or Pu, and it can choose the wrong order, or give one to a crystal that really has none."}, "notes": ["The moments are spins alone, and a site's is that within a sphere whose radius is about 0.4 of its atom's shortest bond.", "A label such as Np1 counts that element's sites, in the structure's order.", "The values with spin–orbit coupling rest on a further run, with no atom moved and the spins started along c. All the others leave it out. A small change in an actinide's spin doesn't show that the coupling matters little.", "The moments on neptunium are the spins alone, without the orbital moment, which opposes the spin and is usually as large or larger. The real moments on neptunium, and their order, may be quite different, or they may vanish.", "With spin–orbit coupling a gap in r²SCAN+U is usually too narrow, so it needn't be nearer the real one than the gap without.", "With a U, an order of the f orbitals can distort a crystal far more than it really does."], "caution": "Some of these results are doubtful; see the notes after them.", "structure": {"cell": {"a": 4.153, "b": 7.985, "c": 8.058, "alpha": 60.64, "beta": 89.76, "gamma": 89.62}, "sites": [["K", "1a", 0, 0, 0], ["Np", "1a", 0.4967, 0.0286, 0.371], ["Np", "1a", 0.4971, 0.529, 0.8713], ["Np", "1a", 0.4976, 0.5283, 0.3714], ["O", "1a", 0.4909, 0.2454, 0.4511], ["O", "1a", 0.4953, 0.6214, 0.0486], ["O", "1a", 0.4968, 0.218, 0.0972], ["O", "1a", 0.4969, 0.8327, 0.6377], ["O", "1a", 0.4992, 0.4384, 0.6933], ["O", "1a", 0.5017, 0.82, 0.2737], ["O", "1a", 0.9969, 0.0261, 0.3607], ["O", "1a", 0.9971, 0.525, 0.8733], ["O", "1a", 0.9972, 0.537, 0.3619]], "relaxed_in": "r²SCAN+U (U = 1 eV on Np)", "starting_structure": "a calculated one from the Alexandria database"}, "values": {"magnetic_order": "antiferromagnetic", "kind_of_order_is_decided_in_this_method": true, "net_moment_μB_per_formula_unit": 0.0, "site_moments_μB": {"Np1": [1.02, -1.02], "Np2": [0.98, -0.98], "Np3": [1.78, -1.78], "O2": [0.05, -0.05], "O5": [0.05, -0.05], "O3": [0.03, -0.03]}, "with_spin_orbit": {"sizes_of_spin_moments_μB": {"Np": {"from": 0.92, "to": 1.62}}}, "without_it_on_the_same_k_points": {"sizes_of_spin_moments_μB": {"Np": {"from": 0.98, "to": 1.78}}}, "list_of_orders": [{"order": "the ground state's order (spins opposed in all of the Np1–Np3 pairs at 4.00 Å, none of the Np2–Np3 pairs at 4.03 Å, all of the Np1–Np2 pairs at 4.05 Å and all of the Np1–Np1 pairs at 4.15 Å)", "energy_meV_per_magnetic_atom": -20}, {"order": "spins opposed in all of the Np1–Np3 pairs at 4.00 Å, half of the Np2–Np3 pairs at 4.03 Å, half of the Np1–Np2 pairs at 4.05 Å and all of the Np1–Np1 pairs at 4.15 Å", "energy_meV_per_magnetic_atom": -18.0}, {"order": "spins opposed in half of the Np1–Np3 pairs at 4.00 Å, half of the Np2–Np3 pairs at 4.03 Å, all of the Np1–Np2 pairs at 4.05 Å and all of the Np1–Np1 pairs at 4.15 Å", "energy_meV_per_magnetic_atom": -17.6}, {"order": "parallel spins", "energy_meV_per_magnetic_atom": 0}]}, "ground_state": {"method": "r²SCAN+U", "program": "dft", "energy_above_hull_meV_per_atom": 55}, "notes_on_the_results": {"notes": ["By their coarse meshes of k-points, the list's energies can be several meV off.", "The crystal's structure is within 0.1 Å of space group Pm.", "The crystal's relaxation began in space group P6/mmm with 13 atoms in the primitive cell, and didn't keep that symmetry.", "Spins are opposed in all of the Np1–Np3 pairs at 3.99 Å and in none of the Np2–Np3 pairs at 4.03 Å. The spins form alternating (1 −2 0) layers, 2.7 Å apart. In the usual hexagonal axes of the undistorted crystal, they are (201) layers. The pairs that O bridges at over 140° are Np–O–Np at 3.99 to 4.15 Å (142 to 178°), all opposed; and Np–O–Np at 4.03 Å (144 to 145°), all parallel.", "This is the lowest state found from 33 collinear starts. The list's distances and energies, per Np, are from rougher runs with fewer k-points, on the structure relaxed from parallel spins. With the two compared states relaxed and with the full k-points, this state lies 21 meV per Np below parallel spins. The list leaves out further states, from −16.1 up.", "The electrons with a U may settle in several states, and this is the lowest that a search found in this cell. The orbitals with a U have less symmetry than the starting structure, and the atoms were free to follow."]}}